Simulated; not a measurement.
{"material": "MgIn on GaN(000-1)", "family": "contacts to nitride semiconductors", "design": {"semiconductor": "GaN", "face": "(000-1)", "contact": "MgIn"}, "name": "MgIn on GaN(000-1)", "semiconductor": "GaN", "semiconductor_face": "(000-1)", "contact": "MgIn", "contact_structure": "relaxed from COD 1538230", "contact_space_group": "P4/mmm", "spin": "none, so any magnetic order is left out", "terminating_element": null, "segregated_element": null, "method": "Periodic cells of alternating semiconductor and contact, each with two interfaces and its own orientation of the contact, which takes the strain. The learned potential PET-MAD chose each cell's endings and arrangement. Our DFT code then relaxed all but the semiconductor's middle in r²SCAN (PAW, 480 eV). A barrier joins r²SCAN's Fermi level to the bulk's HSE06 band edges through the electrostatic potential in that middle, with spin–orbit coupling in the valence edge. It is the named face's, and the interface energy is the mean of that face's and the opposite one's. The interface energy is against the bulk semiconductor and the strained contact, whose strain energy is the learned potential's, at the chemical potentials given, which are in the middle of any range that is left free, and against the pure element for any added atoms. That with no reservoir has each cell at the potentials that favour it least, of those that the two crystals allow. A relaxation has settled once its forces are under 0.12 eV/Å and the next step promises under 0.03 eV, or once they are under 0.35 eV/Å and two steps have gained under 0.03 eV.", "check_against_measurements": {"summary": "This method failed its comparison with measurements on such contacts. Against published electron barriers of 13 contacts on GaN and AlN, it was 1.16 eV off (root mean square), though studies of n-type and p-type layers differ by more than that among themselves. Within one study, the difference between two contacts was 1.00 eV off, which is worse than the 0.42 eV of predicting none. AlGaN₂, BN, most compounds and interface energies are unchecked. That comparison came before the search was made to favour stoichiometric faces, and a rerun of most of its cases was still worse than predicting none. The calculated gaps of GaN and AlN are 3.15 and 5.61 eV, against a measured 3.43 (Liu et al., MRS Proceedings) and 6.02 (Physical Review B 82, 075208, 2010). So these values are this method's, and aren't known to be a real contact's.", "properties": {}}, "notes": ["with one cell, the barrier is that of the arrangement found, and another search could give a different one", "on this polar face the barrier is rough, as the potential's slope in the semiconductor's middle is followed in a straight line to the face", "every interface is clean and at 0 K; the search lets the outer 3 to 4 Å of each crystal mix, which for a reactive metal can take up most or all of the contact, as that may be only 11 Å thick", "the search is short and can miss the lowest arrangement, and the barriers have no image lowering or band bending", "the k-mesh is shifted to leave out the zone's centre, so states at a band's very edge aren't sampled; a negative barrier means that the Fermi level lies in the band, and its size is rough", "VASP supplied the band edges' small steps from the k-mesh to the true extrema, and the spin–orbit shift", "in choosing the cells, any more or less N than a stoichiometric face has was priced at whichever end of the semiconductor's range of chemical potentials favours it least", "the search could add or remove outer atoms, so the element that meets the contact needn't be the one that usually ends this face"], "caution": "Some of these results are doubtful; see the notes after them.", "electron_barrier_eV": -0.27, "hole_barrier_eV": 3.42, "hse06_band_gap_eV": 3.15, "interface_energy_J_per_m2": 1.28, "interface_energy_with_no_reservoir_J_per_m2": 1.37, "values_are": "means over the cells", "cells_without_a_result": 0, "barrier_standard_error_eV": 0.27, "barrier_standard_error_is": "from the 0.27 eV by which such a contact's cells usually scatter", "chemical_potentials_against_the_elements_eV": {"Ga": -0.65, "N": -0.65, "Mg": -0.14, "In": -0.14}, "cells": [{"contact_face": "(101)", "contact_strains_percent": [1.5, -0.8], "area_angstrom2": 35.2, "formula": "Ga32In10Mg13N32", "electron_barrier_eV": -0.27, "hole_barrier_eV": 3.42, "interface_energy_J_per_m2": 1.28, "rough_electron_barrier_at_the_opposite_face_eV": 1.64, "depth_of_the_deepest_atom_whose_bonding_differs_from_the_bulks_angstrom": 5.2, "k_mesh": [6, 6, 1], "largest_force_eV_per_angstrom": 0.027, "relaxation_settled": true, "thickest_mixed_layer_angstrom": 0.0, "contact_atoms": 23, "contact_atoms_over_3.6_angstrom_from_the_semiconductors": 16, "structure_from_the_learned_potential": {"lattice_angstrom": [[6.377, 0.0, 0.0], [3.188, 5.523, 0.0], [0.022, -1.852, 35.736]], "species": ["Mg", "Mg", "In", "In", "In", "In", "Mg", "Mg", "Ga", "N", "N", "Ga", "Ga", "Ga", "N", "N", "Ga", "Ga", "Ga", "Ga", "N", "N", "N", "N", "Ga", "Ga", "Ga", "Ga", "N", "N", "N", "N", "Ga", "Ga", "Ga", "Ga", "N", "N", "N", "N", "Ga", "Ga", "Ga", "Ga", "N", "N", "N", "N", "Ga", "Ga", "Ga", "Ga", "N", "N", "N", "N", "Ga", "Ga", "Ga", "Ga", "N", "N", "N", "N", "Ga", "Ga", "Ga", "Ga", "N", "N", "N", "N", "Mg", "Mg", "Mg", "In", "In", "Mg", "Mg", "In", "In", "Mg", "Mg", "In", "In", "Mg", "Mg"], "cartesian_positions_angstrom": [[5.852, 3.412, -13.365], [4.243, 6.185, -13.319], [2.63, 3.364, -13.268], [7.317, 6.114, -13.368], [8.852, 7.055, -10.921], [4.547, 4.502, -10.854], [7.559, 4.357, -10.793], [5.715, 7.306, -10.568], [3.339, 3.987, -8.414], [1.628, 3.113, -9.073], [3.193, 0.179, -7.526], [6.305, 3.911, -8.279], [1.591, 1.46, -7.63], [4.813, 1.079, -8.165], [4.789, 2.922, -7.532], [3.217, 5.698, -7.508], [-0.014, 0.002, -5.51], [1.594, 2.715, -5.549], [3.206, 0.012, -5.5], [4.78, 2.817, -5.533], [4.786, 0.961, -4.903], [6.394, 3.689, -4.896], [1.593, 0.861, -4.83], [3.168, 3.685, -4.893], [4.783, 0.92, -2.917], [6.377, 3.682, -2.917], [1.594, 0.92, -2.917], [3.188, 3.682, -2.917], [0.0, 0.0, -2.277], [1.594, 2.761, -2.277], [3.188, 0.0, -2.277], [4.783, 2.761, -2.277], [0.0, 0.0, -0.32], [1.594, 2.761, -0.32], [3.188, 0.0, -0.32], [4.783, 2.761, -0.32], [4.783, 0.92, 0.32], [6.377, 3.682, 0.32], [1.594, 0.92, 0.32], [3.188, 3.682, 0.32], [4.783, 0.92, 2.277], [6.377, 3.682, 2.277], [1.594, 0.92, 2.277], [3.188, 3.682, 2.277], [0.0, 0.0, 2.917], [1.594, 2.761, 2.917], [3.188, 0.0, 2.917], [4.783, 2.761, 2.917], [0.001, -0.0, 4.855], [1.598, 2.766, 4.855], [3.189, 0.003, 4.86], [4.78, 2.766, 4.855], [4.788, 0.926, 5.51], [6.377, 3.678, 5.509], [1.589, 0.926, 5.509], [3.188, 3.684, 5.538], [1.583, 0.93, 7.433], [6.376, 3.673, 7.434], [4.793, 0.931, 7.434], [3.189, 3.686, 7.479], [3.188, 0.004, 8.03], [7.965, 2.762, 8.144], [6.377, 0.01, 8.144], [4.788, 2.762, 8.145], [3.19, 0.007, 9.914], [7.918, 2.736, 10.069], [6.378, 0.069, 10.072], [4.839, 2.736, 10.072], [4.719, 0.889, 10.79], [1.661, 0.889, 10.796], [6.378, 3.765, 10.796], [3.188, 3.687, 10.89], [4.812, 4.628, 12.174], [7.945, 4.612, 12.178], [3.178, 1.823, 12.178], [3.219, 0.018, 14.637], [1.571, 2.747, 14.636], [0.016, 0.001, 14.75], [4.797, 2.769, 14.752], [4.698, 4.556, 17.249], [6.287, 1.78, 17.238], [7.865, 4.533, 17.241], [3.076, 1.791, 17.246], [2.903, 3.51, 19.859], [4.492, 0.763, 19.82], [6.068, 3.503, 19.771], [1.292, 0.746, 19.799]]}, "structure_relaxed_in_r2scan": {"lattice_angstrom": [[6.377, 0.0, 0.0], [3.188, 5.523, 0.0], [0.241, -1.781, 35.937]], "species": ["Mg", "Mg", "In", "In", "In", "In", "Mg", "Mg", "Ga", "N", "N", "Ga", "Ga", "Ga", "N", "N", "Ga", "Ga", "Ga", "Ga", "N", "N", "N", "N", "Ga", "Ga", "Ga", "Ga", "N", "N", "N", "N", "Ga", "Ga", "Ga", "Ga", "N", "N", "N", "N", "Ga", "Ga", "Ga", "Ga", "N", "N", "N", "N", "Ga", "Ga", "Ga", "Ga", "N", "N", "N", "N", "Ga", "Ga", "Ga", "Ga", "N", "N", "N", "N", "Ga", "Ga", "Ga", "Ga", "N", "N", "N", "N", "Mg", "Mg", "Mg", "In", "In", "Mg", "Mg", "In", "In", "Mg", "Mg", "In", "In", "Mg", "Mg"], "cartesian_positions_angstrom": [[5.779, 3.268, -13.416], [4.183, 6.048, -13.392], [2.596, 3.218, -13.32], [7.231, 5.933, -13.247], [8.867, 6.95, -10.902], [4.596, 4.424, -10.832], [7.562, 4.17, -10.747], [5.809, 7.163, -10.536], [3.318, 3.955, -8.417], [1.683, 2.947, -9.082], [3.176, 0.212, -7.5], [6.176, 4.015, -8.41], [1.566, 1.492, -7.648], [4.804, 1.083, -8.168], [4.791, 2.93, -7.523], [3.207, 5.692, -7.5], [-0.01, 0.006, -5.514], [1.594, 2.716, -5.552], [3.208, 0.021, -5.511], [4.79, 2.821, -5.544], [4.791, 0.966, -4.883], [6.4, 3.698, -4.878], [1.596, 0.862, -4.811], [3.174, 3.688, -4.878], [4.783, 0.92, -2.917], [6.377, 3.682, -2.917], [1.594, 0.92, -2.917], [3.188, 3.682, -2.917], [0.0, 0.0, -2.277], [1.594, 2.761, -2.277], [3.188, 0.0, -2.277], [4.783, 2.761, -2.277], [0.0, 0.0, -0.32], [1.594, 2.761, -0.32], [3.188, 0.0, -0.32], [4.783, 2.761, -0.32], [4.783, 0.92, 0.32], [6.377, 3.682, 0.32], [1.594, 0.92, 0.32], [3.188, 3.682, 0.32], [4.783, 0.92, 2.277], [6.377, 3.682, 2.277], [1.594, 0.92, 2.277], [3.188, 3.682, 2.277], [0.0, 0.0, 2.917], [1.594, 2.761, 2.917], [3.188, 0.0, 2.917], [4.783, 2.761, 2.917], [-0.004, -0.003, 4.86], [1.594, 2.763, 4.86], [3.185, 0.0, 4.865], [4.776, 2.763, 4.86], [4.784, 0.923, 5.508], [6.373, 3.676, 5.506], [1.585, 0.923, 5.506], [3.184, 3.681, 5.534], [1.573, 0.923, 7.445], [6.365, 3.667, 7.444], [4.783, 0.924, 7.448], [3.177, 3.679, 7.49], [3.177, -0.004, 8.023], [7.952, 2.755, 8.13], [6.366, 0.003, 8.134], [4.776, 2.757, 8.134], [3.179, -0.004, 9.929], [7.909, 2.732, 10.084], [6.366, 0.055, 10.089], [4.821, 2.732, 10.09], [4.707, 0.882, 10.759], [1.648, 0.884, 10.767], [6.366, 3.752, 10.771], [3.171, 3.676, 10.841], [4.804, 4.64, 12.24], [7.939, 4.617, 12.238], [3.164, 1.804, 12.228], [3.257, 0.013, 14.672], [1.62, 2.748, 14.742], [0.042, 0.023, 14.779], [4.826, 2.775, 14.789], [4.736, 4.558, 17.306], [6.35, 1.797, 17.327], [7.942, 4.546, 17.339], [3.127, 1.794, 17.348], [3.114, 3.579, 19.921], [4.681, 0.842, 19.93], [6.273, 3.574, 19.947], [1.477, 0.793, 19.932]]}}], "notes_on_the_results": {"notes": ["at electron barriers under 0.29 eV the Fermi level is inside r²SCAN's own conduction band, whose electrons may hold the barrier up", "the search could add or remove atoms at the chemical potentials given, as if from a reservoir, and the interface energy includes what that gained; had the two crystals been their only source, with pure elements left over, the same cells would give 1.37 J/m², or less if those elements reacted in turn"]}, "run_times": ["structure search with the learned potential PET-MAD (87 atoms): 365 s on 16 vCPUs (AMD EPYC).", "r²SCAN relaxation in our DFT code (87 atoms): 251 s on 16 vCPUs (Intel Xeon).", "r²SCAN single point in our DFT code (87 atoms): 565 s on 16 vCPUs (Intel Xeon)."]}